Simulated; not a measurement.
{"formula": "CaZrCu4Al2", "space_group": "P-6m2", "property": "optical response and colour of a metal", "method": {"name": "r²SCAN", "program": "dft", "known_error": "In our tests on 21 metals, its reflectance near 633 nm missed the measured one by 4 percentage points in the median, but by 19 to 28 in copper, TiN and AuAl₂, and in an earlier test by 38 in VN."}, "notes": ["The spectrum is that of independent particles, without local fields or spin–orbit coupling. The free electrons' damping isn't calculated, but taken as 0.1 eV. The transitions between bands are smeared by 0.1 eV, and their lifetimes, which would smooth peaks and dips, are left out.", "A reflectance is a flat surface's at normal incidence, and the colour is that of its mirror reflection in daylight. They and ε are means over polarisations. The film is free-standing and has that mean ε, and the sunlight is AM1.5G. The sphere is far smaller than the wavelength, and a value for a range is a mean over photon energy.", "r²SCAN puts the filled d bands of Cu too high, so any transitions from them begin too low, in a true metal by some tenths of an eV.", "The lowest plasmon is taken as the first energy at which ε₁ rises through zero with an ε₂ under 2, or under 5 if that zero is sharp. The strongest peak of energy loss can lie far higher. Over 8 eV ε₁ often grazes zero, so the plasmon can be many eV wide, and another zero could have counted. Its energy hasn't been tested against measurement."], "values": {"unscreened_plasma_energy_of_free_electrons_eV": 3.74, "least_unscreened_plasma_energy_over_polarisations_eV": 2.1, "polarisation_of_plasmon_and_onset": "across c", "lowest_plasmon_eV": 13.7, "interband_onset_eV": null, "reflectance_percent": {"450 nm": 49, "550 nm": 49, "633 nm": 48, "650 nm": 48}, "permittivity_at_633_nm": {"ε1": 3.4, "ε2": 18}, "interband_ε2": {"0.5 eV": 37, "0.75 eV": 35, "1 eV": 21, "1.25 eV": 17, "1.5 eV": 17, "2 eV": 18, "3 eV": 14, "5 eV": 6.7}, "colour_CIELAB": {"L*": 75, "a*": -1, "b*": 0, "C*": 1}, "sunlight_absorbed_by_an_opaque_piece_percent": 46, "daylight_through_a_10_nm_film_percent": 26, "width_of_hyperbolic_range_eV": 0.09, "absorption_of_a_small_sphere_in_water_um2_per_um3": {"400 to 700 nm": 15, "700 to 1350 nm": 7.8}, "mean_interband_ε2_from_800_to_2500_nm": 25}, "structure": {"cell": {"a": 4.244, "c": 8.537}, "sites": [["Ca", "1a", 0, 0, 0], ["Zr", "1d", "1/3", "2/3", 0.5], ["Cu", "2g", 0, 0, 0.3435], ["Cu", "2h", "1/3", "2/3", 0.1924], ["Al", "2i", "2/3", "1/3", 0.2876]], "relaxed_in": "r²SCAN", "starting_structure": "a calculated one from the Open Quantum Materials Database"}, "ground_state": {"method": "r²SCAN", "program": "dft", "energy_above_hull_meV_per_atom": 53, "magnetic_order": "none"}, "notes_on_the_results": {"notes": ["The free electrons' plasma energy is 3.74 eV (4.3 across c and 2.1 along c). The plasmon is given for light polarised across c, where the crystal conducts best. That polarisation's ε₁ first rises through zero at 1.43 eV, but with an ε₂ of 10 that is too damped to count as a plasmon. The lowest zero that is sharp, or has little loss, is the plasmon at 13.70 eV.", "For light polarised across c, the ε₂ of the transitions between bands is already over 1 at 0.3 eV, the lowest energy that is looked at, so no onset is given. A clear window, in which it stays under 1 just above the plasmon, is looked for only where the plasmon lies under 5 eV.", "At 633 nm, by axis, ε is 3.5 + 14i across c and 3.2 + 27i along c. Depending on the polarisation, it reflects 44% across c and 57% along c, a contrast of 13 points.", "Between 0.5 and 5 eV, a small sphere of it in water absorbs with its most prominent peak at 1.38 eV, where its cross-section for each volume is 10 μm² per μm³ and ε is −1.5 + 10i for the polarisation that absorbs most. By 5 eV that cross-section has risen further, to 78. The sphere's plasmon needs ε₁ near −3.5 and a small ε₂.", "From 0.48 eV to 0.57 eV the crystal is hyperbolic: ε₁ is negative for one polarisation and positive for another, and in both larger in size than ε₂. The loss matters least at 0.52 eV, where ε is −69 + 53i across c and 36 + 33i along c. Its lower end is set by the positive ε₁, and just beyond it ε is 29 + 30i along c. Its upper end is set by the positive ε₁, and just beyond it ε is 41 + 41i along c."]}, "run_times": {"this_property": ["r²SCAN single point with independent-particle optics (8 atoms, 500 k-points, 104 bands, k·p interpolation between the k-points): 60 s on 4 vCPUs (AMD EPYC)."]}}